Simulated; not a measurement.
{"formula": "MgCoIn", "space_group": "Pmmm", "property": "altermagnetism and spin splitting", "method": {"name": "r²SCAN", "program": "dft", "known_error": "Its classing of a given order agreed with a second analysis for all 137 antiferromagnets in our tests, so it is as sure as the calculated order and structure."}, "notes": ["The remaining notes are on the crystal's structure and ground state.", "r²SCAN puts the magnetic metals Cr, Fe and Co too low in energy beside many of their compounds, so one that has been made can seem unstable, most of all where that element is among its competing phases.", "r²SCAN can give a metal moments that are too large, or that the real one lacks, and can choose the wrong order."], "structure": {"cell": {"a": 2.924, "b": 4.336, "c": 4.529}, "sites": [["Mg", "1a", 0, 0, 0], ["Co", "1d", 0.5, 0, 0.5], ["In", "1g", 0, 0.5, 0.5]], "relaxed_in": "r²SCAN", "starting_structure": "a calculated one from the Alexandria database"}, "values": {"is_altermagnet": false, "largest_spin_moment_within_a_sphere_μB": 1.41}, "ground_state": {"method": "r²SCAN", "program": "dft", "energy_above_hull_meV_per_atom": 142, "magnetic_order": "antiferromagnetic"}, "notes_on_the_results": {"notes": ["In the calculated order, spins are opposed in all of the Co–Co pairs at 2.92 Å. The real crystal's pattern can be another.", "It isn't an altermagnet, since a translation takes one spin's atoms to the other's, which makes the two spins' bands the same at every k-point. None of the orders that were searched is one."]}}